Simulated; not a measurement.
{"material": "amorphous SiO₂/largely crystalline HfO₂ with an oxide layer of 75% W and 25% Na", "family": "dipole layers between amorphous silica and largely crystalline hafnia", "design": {"dopant": "W", "codopant": "Na", "share": 25}, "added_cations_1e14_per_cm2": {"Na": 1.81, "W": 5.44}, "method": "Learned potentials made this structure. NEP89 quenched the two films, and PET-MAD relaxed them, and then, with every mass set to 25 u, melted the middle of the stack at 5000 K, held it at 3200 K for 4.5 ps, cooled it to 1400 K in 9 ps and then to 100 K, and relaxed it. r²SCAN at 500 eV (PAW, Γ point, dipole correction) then relaxed it for up to 12 steps, towards 0.12 eV/Å. Atoms tagged 0 stayed where the potentials put them, and those tagged 2 moved as one body. The undoped stacks' and crystalline oxides' values were calculated beforehand in the DFT code, with the same PAW files. A threshold shift is the vacuum step of a blank, which is the same stack with a layer of HfO₂, less this stack's.", "check_against_measurements": "This method missed its check: for six elements, differences between mean shifts were 0.32 V off, where 0.25 was allowed and predicting no change gives 0.44. That supports a large change's direction, and not its size. The other quantities are unchecked. No measured shift was compared for Na. No measured shift was compared for W.", "limits": "There is no silicon channel, gate metal or fixed charge, and the layer was put at the interface by hand. The potentials have no explicit long-range electrostatics. PET-MAD's energies favour large dipoles more than r²SCAN's do, so it probably exaggerates differences between layers. The slab's free faces can set its gap. The melt's height is fixed by an assumed volume for each oxide, which the added thickness mostly repeats.", "note": "This is one small glass. Its step scatters from glass to glass by 0.6 to 1.2 V, depending on the layer, so only the mean of many is a prediction. A state's shares are as the DFT code divides it among the atoms, and another division would give other shares.", "zero_of_the_shifts": "The blank only adds HfO₂ to HfO₂, which should shift nothing, yet its vacuum step lies 0.26 ± 0.05 V from that of the stack with no layer, for an unknown cause. So the zero of these shifts is unsure by about that much, and those from the blank were mostly more negative than the measured ones.", "threshold_shift_of_all_cells_V": {"mean": -0.614, "standard_error": 0.08, "cells": 126, "mean_from_the_stack_with_no_layer": -0.355}, "r2SCAN": {"vacuum_step_hafnia_less_silica_eV": -1.289, "slab_gap_eV": 2.934, "highest_filled_state_shares": {"Si": 0.0, "O": 0.93, "Hf": 0.06, "W": 0.0, "Na": 0.0}, "lowest_empty_state_shares": {"Si": 0.0, "O": 0.39, "Hf": 0.03, "W": 0.58, "Na": 0.0}, "threshold_shift_V": -0.803, "largest_force_left_eV_per_angstrom": 0.34, "dopants": {"Na": {"effective_coordination_number": 4.35, "oxygen_bond_angstrom": 2.409, "share_of_its_oxygens_on_Si": 0.0, "share_of_its_oxygens_on_Hf": 0.6}, "W": {"effective_coordination_number": 4.49, "oxygen_bond_angstrom": 1.841, "share_of_its_oxygens_on_Si": 0.12, "share_of_its_oxygens_on_Hf": 0.54}}, "Si_O_Si_bridges": 46, "oxygens_on_one_Si": 4, "O_O_bonds": 0}, "structure_from_the_learned_potentials": {"cell_angstrom": [10.5, 10.5, 30.0], "elements": "Si O Si Si Si O O O O Si O O Si O O O O O Si O O Si O O Si Si O Si O Si O O O O Si O O Si O Si O O O Si Si O Si Si Si O Si O O O Si O O O O O O O O Si O O O O O Si O O O Hf Hf Hf Hf Hf Hf O Hf O Hf O O O O O Hf Hf O O O O Hf O O O Hf O O O O O Hf O O O O Hf Hf Hf Hf O O O O O O O O Hf O Hf O O O Hf O O O O Hf O O O O Hf O Hf O O Hf O O W O W W O Na O O O O O W O O W O O O O O O O O O W Na", "tags": "111101100011101111100011001001100010010001111001001111000110010000110111121221211111212122211222211112121211212212112211112112211122112222221222111111111111111111111111111", "positions_angstrom": [[8.839, 8.893, 11.761], [8.512, 10.46, 11.991], [6.217, 7.605, 11.746], [2.296, 7.29, 9.5], [8.864, 7.868, 6.347], [10.142, 2.012, 11.779], [1.503, 6.071, 10.245], [5.533, 2.681, 6.684], [7.373, 4.471, 6.044], [2.384, 2.802, 8.9], [1.552, 8.856, 14.337], [9.318, 3.946, 10.3], [4.947, 4.968, 11.684], [10.433, 10.126, 8.575], [4.274, 9.914, 10.197], [8.672, 1.25, 9.724], [8.928, 8.405, 10.221], [3.335, 1.799, 9.71], [7.866, 7.499, 9.385], [9.747, 3.645, 5.395], [7.304, 3.575, 8.488], [9.928, 2.061, 5.775], [5.971, 6.086, 12.233], [10.305, 8.689, 12.369], [4.35, 5.27, 8.804], [6.373, 3.944, 7.195], [2.535, 8.277, 10.772], [0.784, 9.171, 7.563], [3.167, 4.187, 8.685], [1.826, 5.601, 11.781], [0.921, 4.279, 12.005], [6.188, 0.344, 5.665], [8.029, 0.079, 7.511], [1.421, 7.861, 8.248], [0.144, 3.331, 10.976], [2.064, 2.247, 7.436], [4.922, 0.519, 8.018], [6.033, 2.148, 12.11], [10.311, 8.581, 6.426], [8.949, 4.845, 6.177], [3.718, 6.763, 8.883], [1.427, 6.653, 12.911], [7.598, 8.104, 12.471], [8.528, 4.526, 9.039], [4.621, 0.843, 9.6], [1.906, 10.106, 6.88], [2.13, 1.106, 6.303], [8.712, 1.404, 11.316], [5.07, 1.144, 6.518], [5.334, 5.141, 7.535], [3.665, 9.201, 11.493], [4.885, 8.393, 12.186], [5.693, 1.475, 10.649], [7.989, 5.921, 9.614], [7.746, 10.481, 5.905], [3.649, 1.097, 5.719], [9.071, 6.394, 5.672], [5.215, 4.9, 10.098], [5.261, 3.548, 12.326], [9.815, 1.931, 7.404], [0.899, 1.515, 5.304], [5.808, 1.371, 13.484], [9.45, 4.824, 7.734], [9.256, 0.728, 8.343], [8.181, 7.773, 7.832], [7.981, 8.925, 5.465], [3.4, 5.326, 11.953], [7.635, 2.409, 11.951], [8.751, 1.072, 5.188], [0.6, 7.871, 13.512], [6.44, 7.823, 10.125], [1.044, 2.925, 9.726], [10.499, 2.89, 19.254], [7.0, 9.006, 24.383], [3.573, 9.916, 20.763], [8.75, 6.421, 23.284], [5.248, 1.17, 23.282], [3.272, 5.017, 20.689], [5.248, 6.419, 23.285], [8.677, 3.725, 17.786], [7.035, 4.901, 20.671], [6.702, 3.428, 15.773], [0.17, 9.86, 20.657], [1.886, 8.9, 20.792], [1.747, 10.3, 24.753], [3.091, 4.961, 15.874], [0.003, 5.013, 22.805], [4.534, 2.762, 17.177], [10.5, 9.008, 24.384], [1.748, 6.42, 23.289], [10.496, 10.262, 22.8], [10.303, 5.744, 19.143], [10.394, 2.454, 16.102], [3.497, 10.257, 22.798], [10.499, 3.756, 24.386], [7.0, 2.283, 22.994], [1.747, 2.606, 24.809], [1.685, 6.102, 21.214], [5.74, 1.735, 15.468], [6.978, 0.75, 19.208], [3.466, 0.657, 19.152], [8.75, 7.857, 24.811], [2.234, 8.569, 17.645], [5.248, 10.298, 24.754], [7.035, 9.848, 20.702], [0.0, 7.538, 22.994], [1.702, 0.932, 21.188], [8.708, 3.653, 20.928], [8.747, 10.299, 24.758], [7.252, 4.94, 16.919], [8.75, 1.17, 23.283], [3.499, 9.006, 24.382], [8.926, 7.218, 19.392], [1.749, 7.86, 24.812], [5.274, 8.862, 20.48], [8.924, 0.735, 17.847], [7.001, 10.256, 22.798], [3.498, 7.532, 22.996], [0.853, 0.384, 18.861], [8.755, 8.778, 20.866], [5.68, 0.529, 17.27], [1.967, 2.133, 19.554], [10.498, 2.29, 22.991], [5.152, 1.796, 19.053], [10.001, 8.836, 16.399], [7.0, 7.533, 22.995], [8.746, 5.048, 24.755], [8.515, 2.249, 19.497], [8.857, 0.882, 21.004], [1.459, 0.149, 16.133], [5.249, 2.606, 24.808], [3.495, 5.005, 22.802], [0.024, 4.68, 20.744], [3.84, 3.232, 19.669], [6.996, 5.007, 22.8], [3.498, 2.283, 22.994], [5.247, 5.047, 24.758], [3.498, 3.754, 24.385], [8.75, 2.607, 24.811], [1.746, 1.172, 23.28], [1.754, 3.614, 20.917], [5.249, 7.857, 24.808], [6.999, 3.754, 24.383], [1.749, 5.049, 24.765], [5.348, 5.316, 17.319], [8.665, 7.525, 15.756], [6.624, 3.244, 19.504], [2.318, 0.148, 14.369], [0.852, 9.553, 17.501], [10.331, 8.661, 18.935], [9.459, 1.526, 14.343], [7.422, 8.809, 16.011], [3.809, 0.832, 15.073], [7.245, 5.992, 19.023], [8.714, 6.158, 21.176], [5.195, 5.767, 21.066], [7.447, 10.357, 17.35], [3.222, 5.658, 18.737], [1.923, 3.429, 17.779], [0.056, 3.719, 17.249], [7.46, 8.884, 18.56], [7.518, 0.732, 15.667], [8.825, 6.686, 17.312], [7.532, 6.174, 15.282], [0.142, 5.122, 16.271], [5.258, 0.937, 21.105], [9.864, 7.245, 14.374], [1.322, 1.403, 13.794], [3.048, 10.142, 12.645], [3.68, 4.454, 17.378], [5.184, 7.184, 18.841]]}, "structure_after_r2SCAN": {"cell_angstrom": [10.5, 10.5, 30.0], "elements": "Si O Si Si Si O O O O Si O O Si O O O O O Si O O Si O O Si Si O Si O Si O O O O Si O O Si O Si O O O Si Si O Si Si Si O Si O O O Si O O O O O O O O Si O O O O O Si O O O Hf Hf Hf Hf Hf Hf O Hf O Hf O O O O O Hf Hf O O O O Hf O O O Hf O O O O O Hf O O O O Hf Hf Hf Hf O O O O O O O O Hf O Hf O O O Hf O O O O Hf O O O O Hf O Hf O O Hf O O W O W W O Na O O O O O W O O W O O O O O O O O O W Na", "tags": "111101100011101111100011001001100010010001111001001111000110010000110111121221211111212122211222211112121211212212112211112112211122112222221222111111111111111111111111111", "positions_angstrom": [[8.827, 8.732, 11.783], [8.661, 10.31, 12.055], [6.133, 7.572, 11.702], [2.272, 7.235, 9.482], [8.864, 7.868, 6.347], [10.195, 1.898, 11.736], [1.514, 5.961, 10.171], [5.533, 2.681, 6.684], [7.373, 4.471, 6.044], [2.384, 2.802, 8.9], [1.437, 8.416, 14.395], [9.275, 3.863, 10.295], [4.989, 4.843, 11.631], [10.433, 10.126, 8.575], [4.081, 9.953, 10.237], [8.659, 1.165, 9.757], [8.897, 8.366, 10.212], [3.375, 1.856, 9.726], [7.84, 7.472, 9.372], [9.747, 3.645, 5.395], [7.304, 3.575, 8.488], [9.928, 2.061, 5.775], [5.852, 6.068, 12.217], [10.248, 8.332, 12.391], [4.35, 5.27, 8.804], [6.373, 3.944, 7.195], [2.466, 8.188, 10.771], [0.784, 9.171, 7.563], [3.167, 4.187, 8.685], [1.865, 5.413, 11.674], [0.884, 4.174, 11.961], [6.188, 0.344, 5.665], [8.029, 0.079, 7.511], [1.421, 7.861, 8.248], [0.11, 3.232, 10.937], [2.064, 2.247, 7.436], [4.922, 0.519, 8.018], [6.04, 1.99, 12.13], [10.311, 8.581, 6.426], [8.949, 4.845, 6.177], [3.718, 6.763, 8.883], [1.603, 6.468, 12.826], [7.517, 8.028, 12.437], [8.528, 4.509, 9.039], [4.596, 0.818, 9.606], [1.906, 10.106, 6.88], [2.13, 1.106, 6.303], [8.767, 1.25, 11.359], [5.07, 1.144, 6.518], [5.334, 5.141, 7.535], [3.533, 9.154, 11.516], [4.828, 8.405, 12.145], [5.73, 1.363, 10.639], [8.006, 5.902, 9.63], [7.746, 10.481, 5.905], [3.649, 1.097, 5.719], [9.071, 6.394, 5.672], [5.271, 4.862, 10.05], [5.421, 3.466, 12.289], [9.815, 1.931, 7.404], [0.899, 1.515, 5.304], [5.62, 1.172, 13.437], [9.45, 4.824, 7.734], [9.256, 0.728, 8.343], [8.181, 7.773, 7.832], [7.981, 8.925, 5.465], [3.403, 5.009, 11.816], [7.663, 2.156, 12.087], [8.751, 1.072, 5.188], [0.551, 7.459, 13.472], [6.391, 7.78, 10.082], [1.014, 2.887, 9.675], [10.25, 2.11, 19.294], [6.757, 8.174, 24.427], [3.29, 9.142, 20.78], [8.507, 5.59, 23.328], [5.004, 0.339, 23.326], [3.051, 4.222, 20.739], [5.004, 5.588, 23.329], [8.426, 3.085, 17.917], [6.795, 4.119, 20.724], [6.597, 2.766, 15.889], [-0.092, 9.097, 20.707], [1.612, 8.137, 20.943], [1.503, 9.469, 24.796], [2.801, 4.362, 15.968], [-0.24, 4.182, 22.849], [4.308, 2.124, 17.203], [10.256, 8.177, 24.428], [1.504, 5.589, 23.332], [10.252, 9.431, 22.844], [10.098, 4.86, 19.119], [10.18, 1.929, 16.319], [3.253, 9.426, 22.842], [10.256, 2.925, 24.43], [6.756, 1.452, 23.038], [1.503, 1.775, 24.853], [1.433, 5.278, 21.24], [5.542, 1.168, 15.473], [6.762, -0.009, 19.213], [3.232, -0.068, 19.185], [8.506, 7.026, 24.855], [2.429, 7.873, 18.109], [5.004, 9.467, 24.798], [6.719, 9.113, 20.734], [-0.244, 6.707, 23.038], [1.471, 0.164, 21.212], [8.467, 2.86, 20.981], [8.503, 9.468, 24.802], [7.082, 4.348, 16.992], [8.506, 0.339, 23.327], [3.256, 8.175, 24.426], [8.737, 6.423, 19.454], [1.505, 7.029, 24.856], [5.001, 8.097, 20.506], [8.685, -0.001, 17.786], [6.757, 9.425, 22.842], [3.254, 6.701, 23.04], [0.607, -0.432, 18.918], [8.43, 8.021, 20.801], [5.463, -0.117, 17.262], [1.712, 1.373, 19.564], [10.255, 1.459, 23.035], [4.919, 1.052, 19.039], [10.529, 7.5, 16.564], [6.756, 6.702, 23.039], [8.502, 4.217, 24.799], [8.274, 1.487, 19.538], [8.622, 0.108, 21.046], [1.475, -0.654, 16.382], [5.005, 1.775, 24.852], [3.251, 4.174, 22.846], [-0.199, 3.853, 20.8], [3.593, 2.483, 19.679], [6.753, 4.176, 22.844], [3.254, 1.452, 23.038], [5.003, 4.216, 24.802], [3.254, 2.924, 24.429], [8.507, 1.776, 24.855], [1.502, 0.341, 23.324], [1.526, 2.805, 20.971], [5.006, 7.026, 24.852], [6.755, 2.923, 24.427], [1.505, 4.218, 24.809], [5.143, 4.669, 17.248], [8.884, 6.651, 15.808], [6.369, 2.477, 19.573], [2.077, -0.301, 14.506], [0.954, 8.626, 17.685], [10.21, 7.827, 19.034], [9.02, 1.095, 14.594], [7.98, 8.191, 15.958], [3.573, 0.468, 15.107], [6.976, 5.258, 19.124], [8.532, 5.352, 21.213], [4.961, 4.964, 21.154], [7.224, 9.629, 17.291], [3.098, 4.982, 18.832], [1.656, 2.906, 17.902], [-0.199, 3.251, 17.402], [7.063, 8.142, 18.378], [7.158, -0.04, 15.555], [8.505, 6.054, 17.479], [7.604, 5.454, 15.297], [-0.371, 4.6, 16.292], [5.03, 0.135, 21.136], [9.883, 6.638, 14.232], [0.887, 0.854, 14.128], [2.794, 9.938, 12.723], [3.48, 3.818, 17.426], [4.938, 6.546, 18.794]]}, "run_times": ["melt and quench of 2 cells with the learned potential PET-MAD, 64 runs (171 atoms): 2,325 to 6,696 s each on 4 vCPUs (AMD EPYC, Intel Xeon).", "r²SCAN relaxation, 127 runs (171 atoms): 141 to 1,203 s each on 16 vCPUs (AMD EPYC, Intel Xeon).", "HSE06 single point, 4 runs (171 atoms): 728 to 1,085 s each on 16 vCPUs (AMD EPYC, Intel Xeon)."]}